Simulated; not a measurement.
{"formula": "CaMnTi2O6", "space_group": "P4_2mc", "property": "electric field gradients and quadrupole couplings", "method": {"name": "r²SCAN+U (U = 1.7 eV on Mn and 1.4 eV on Ti)", "program": "dft", "known_error": "In our tests on 74 crystals, none a known magnet or with a U, 83 quadrupole couplings lay typically 10% from the measured ones, but small ones can be far off, and in four salts with nearly degenerate d orbitals Fe's Mössbauer splittings were mostly 1.6 to 3 times too large."}, "notes": ["The gradients are for atoms at rest. Vzz is the tensor's principal value of largest size. A coupling is the size of eQVzz/h, for the isotope's tabulated quadrupole moment Q (Stone, IAEA, INDC(NDS)-0833, 2021). A site's number counts its element's sites in the structure's order.", "The gradients are those of the magnetic state, whose order, uneven filling of the orbitals or slight distortion can give a site a gradient or an asymmetry that the structure's symmetry forbids. Where it makes a site's atoms differ, the largest is given. An NQR line leaves out the hyperfine field of that order, which would split it.", "The remaining notes are on the crystal's structure and ground state.", "The measured crystal that matches it was made under high pressure, and may be only metastable at normal pressure.", "In our tests on oxides of divalent Mn or Ni, the gap in r²SCAN with a U was mostly too narrow, by up to 1.8 eV.", "r²SCAN+U can choose the wrong magnetic order, or give one to a crystal that really has none."], "caution": "Some of these results are doubtful; see the notes after them.", "values": {"sites": {"Ca1": {"Vzz_1e21_V_per_m2": 3.36, "asymmetry": 0.87, "isotope": "43Ca", "quadrupole_coupling_size_MHz": 3.31, "highest_NQR_line_MHz": 0.652}, "Ca2": {"Vzz_1e21_V_per_m2": 3.39, "asymmetry": 0.54, "isotope": "43Ca", "quadrupole_coupling_size_MHz": 3.35, "highest_NQR_line_MHz": 0.695}, "Mn1": {"Vzz_1e21_V_per_m2": -4.34, "asymmetry": 0.21, "Vzz_axis": "along c", "isotope": "55Mn", "quadrupole_coupling_size_MHz": 34.7, "highest_NQR_line_MHz": 10.3}, "Mn2": {"Vzz_1e21_V_per_m2": 7.82, "asymmetry": 0.22, "Vzz_axis": "along c", "isotope": "55Mn", "quadrupole_coupling_size_MHz": 62.4, "highest_NQR_line_MHz": 18.6}, "Ti": {"Vzz_1e21_V_per_m2": -1.82, "asymmetry": 0.59, "isotope": "49Ti", "quadrupole_coupling_size_MHz": 10.9, "highest_NQR_line_MHz": 2.24}, "O1": {"Vzz_1e21_V_per_m2": 2.13, "asymmetry": 0.97, "isotope": "17O", "quadrupole_coupling_size_MHz": 1.32, "highest_NQR_line_MHz": 0.351}, "O2": {"Vzz_1e21_V_per_m2": 1.4, "asymmetry": 0.46, "isotope": "17O", "quadrupole_coupling_size_MHz": 0.865, "highest_NQR_line_MHz": 0.25}, "O3": {"Vzz_1e21_V_per_m2": -2.39, "asymmetry": 0.41, "isotope": "17O", "quadrupole_coupling_size_MHz": 1.48, "highest_NQR_line_MHz": 0.43}, "O4": {"Vzz_1e21_V_per_m2": 2.05, "asymmetry": 0.07, "isotope": "17O", "quadrupole_coupling_size_MHz": 1.27, "highest_NQR_line_MHz": 0.38}, "O5": {"Vzz_1e21_V_per_m2": -1.28, "asymmetry": 0.92, "isotope": "17O", "quadrupole_coupling_size_MHz": 0.794, "highest_NQR_line_MHz": 0.213}}}, "structure": {"cell": {"a": 7.526, "c": 7.628}, "sites": [["Ca", "2a", 0, 0, 0], ["Ca", "2b", 0.5, 0.5, 0.0525], ["Mn", "2c", 0, 0.5, 0.0225], ["Mn", "2c", 0, 0.5, 0.5809], ["Ti", "8f", 0.245, 0.2574, 0.285], ["O", "4d", 0.1943, 0, 0.7371], ["O", "4d", 0.2977, 0, 0.3314], ["O", "4e", 0.2093, 0.5, 0.2023], ["O", "4e", 0.3052, 0.5, 0.8063], ["O", "8f", 0.1975, 0.3026, 0.5208]], "relaxed_in": "r²SCAN+U (U = 1.7 eV on Mn and 1.4 eV on Ti)", "starting_structure": "a measured one from the Crystallography Open Database"}, "ground_state": {"method": "r²SCAN+U", "program": "dft", "energy_above_hull_meV_per_atom": 14, "magnetic_order": "antiferromagnetic"}, "notes_on_the_results": {"notes": ["By Löwdin's projections, Mn1's d orbitals hold 5.22 electrons, and dxy + dx²−y² − (dxz + dyz)/2 − dz² is −0.03, with z along the axis of Vzz; Mn2's d orbitals hold 5.21 electrons, and dxy + dx²−y² − (dxz + dyz)/2 − dz² is +0.04, with z along the axis of Vzz. These counts move charge from anions to cations, so they compare only between sites with like neighbours, and to about 0.03 electron. A positive imbalance makes Vzz more positive, but uneven p orbitals, which aren't counted, often outweigh it.", "Where the asymmetry is near 1, Vzz's sign and axis say little."]}, "run_times": {"this_property": ["r²SCAN+U single point with electric field gradients (40 atoms, 5×5×5 k-mesh, spin-polarised): 81 s on 16 vCPUs (AMD EPYC).", "r²SCAN+U single point (40 atoms, 5×5×5 k-mesh, spin-polarised): 1.8 min on 16 vCPUs (AMD EPYC).", "Together these used 50 vCPU-minutes."]}}